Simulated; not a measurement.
{"series": "Adatoms on one layer of pseudomorphic Cu on Pt(111)", "what_changes": "the adatom", "about": "These values are gathered from the members' own records, and the series may have further members that aren't given here. A pair of members is compared in the methods that have both. The methods disagree on it if two put it in opposite orders, each by more than any stated margin, and it's otherwise too close to tell if one is within that margin. Signs are counted likewise. A percentage is null where the mean size is within the margin. Agreement between methods doesn't show that they're right.", "quantities": [{"quantity": "barrier for hopping, in the easiest direction, in eV", "methods_and_checks": ["Plane-wave PAW in the DFT code. Sites and paths were searched on a learned potential that was corrected to each member's first method, and were converged in every semilocal one, while any hybrid's values are single points. A barrier for hopping is the highest saddle on the lowest route that was found from the adatom's lowest site to a copy of it, less that site's energy. On flat faces, mostly of metals, r²SCAN+rVV10's barriers have a median error of 26% against 87 measurements, which misses our mark of 20%. No strained, capped, alloyed or partly covered metal was among them."], "members": [{"member": "Co", "note": "Its own record lists a doubt.", "r²SCAN+rVV10": 0.079, "PBEsol": 0.23, "RPBE": 0.05}, {"member": "Cu", "note": "Its own record lists a doubt.", "r²SCAN+rVV10": 0.053, "PBEsol": 0.061, "RPBE": 0.066}, {"member": "Ru", "note": "Its own record lists a doubt, and the adatom is only metastable on the surface. A rearranged structure has an adsorption energy of -4.67 eV in r²SCAN+rVV10.", "r²SCAN+rVV10": 0.172, "PBEsol": 0.438, "RPBE": 0.067}, {"member": "Pt", "note": "Its own record lists a doubt.", "r²SCAN+rVV10": 0.134, "PBEsol": 0.126, "RPBE": 0.109}], "agreement": {"margin": 0.02, "all methods": {"on_each_member's_sign": {"agree": 4, "disagree": 0}, "on_each_pair's_order": {"agree": 1, "disagree": 2, "too_close_to_tell": 3}}, "PBEsol against r²SCAN+rVV10": {"on_each_member's_sign": {"agree": 4, "disagree": 0}, "on_each_pair's_order": {"agree": 5, "disagree": 1}, "mean_difference": 0.104, "mean_absolute_difference_as_percent_of_the_mean_size": 98.9, "mean_absolute_difference_in_changes_between_members_as_percent_of_their_mean_size": 234.2}, "RPBE against r²SCAN+rVV10": {"on_each_member's_sign": {"agree": 4, "disagree": 0}, "on_each_pair's_order": {"agree": 2, "disagree": 1, "too_close_to_tell": 3}, "mean_difference": -0.0365, "mean_absolute_difference_as_percent_of_the_mean_size": 39.3, "mean_absolute_difference_in_changes_between_members_as_percent_of_their_mean_size": 86.9}}}, {"quantity": "barrier for exchange with a surface atom, in eV", "methods_and_checks": ["Plane-wave PAW in the DFT code. Sites and paths were searched on a learned potential that was corrected to each member's first method, and were converged in every semilocal one, while any hybrid's values are single points. In an exchange the adatom takes a surface atom's place, and that atom becomes the adatom. On flat faces, mostly of metals, r²SCAN+rVV10's barriers have a median error of 26% against 87 measurements, which misses our mark of 20%. No strained, capped, alloyed or partly covered metal was among them."], "members": [{"member": "Co", "note": "Its own record lists a doubt.", "r²SCAN+rVV10": 0.133, "RPBE": 0.174}, {"member": "Cu", "note": "Its own record lists a doubt.", "r²SCAN+rVV10": 0.232, "PBEsol": 0.298, "RPBE": 0.567}, {"member": "Ru", "note": "Its own record lists a doubt, and the adatom is only metastable on the surface. A rearranged structure has an adsorption energy of -4.67 eV in r²SCAN+rVV10.", "r²SCAN+rVV10": 0.058, "PBEsol": 0.004, "RPBE": 0.039}, {"member": "Pt", "note": "Its own record lists a doubt.", "r²SCAN+rVV10": 0.259, "PBEsol": 0.172, "RPBE": 0.519}], "agreement": {"margin": 0.02, "all methods": {"on_each_member's_sign": {"agree": 3, "disagree": 0, "too_close_to_tell": 1}, "on_each_pair's_order": {"agree": 5, "disagree": 1}}, "RPBE against r²SCAN+rVV10": {"on_each_member's_sign": {"agree": 4, "disagree": 0}, "on_each_pair's_order": {"agree": 5, "disagree": 1}, "mean_difference": 0.154, "mean_absolute_difference_as_percent_of_the_mean_size": 96.0, "mean_absolute_difference_in_changes_between_members_as_percent_of_their_mean_size": 182.5}, "PBEsol against r²SCAN+rVV10": {"on_each_member's_sign": {"agree": 2, "disagree": 0, "too_close_to_tell": 1}, "on_each_pair's_order": {"agree": 2, "disagree": 1}, "mean_difference": -0.025, "mean_absolute_difference_as_percent_of_the_mean_size": 37.7, "mean_absolute_difference_in_changes_between_members_as_percent_of_their_mean_size": 76.1}}}, {"quantity": "adsorption energy, in eV", "methods_and_checks": ["Plane-wave PAW in the DFT code. Sites and paths were searched on a learned potential that was corrected to each member's first method, and were converged in every semilocal one, while any hybrid's values are single points. An adsorption energy is from the clean slab and the free atom, and is negative where the atom binds. Against 26 measured adsorption energies of metal atoms, nearly all on metals, r²SCAN+rVV10's median error is 26% (0.53 eV; always guessing the measured median gives 15%), and it binds too strongly in 21. That misses our mark of 10%."], "members": [{"member": "Co", "note": "Its own record lists a doubt.", "r²SCAN+rVV10": -3.41, "PBEsol": -3.721, "RPBE": -2.541}, {"member": "Cu", "note": "Its own record lists a doubt.", "r²SCAN+rVV10": -3.329, "PBEsol": -3.264, "RPBE": -2.428}, {"member": "Mo", "note": "Its own record lists a doubt, and the adatom is only metastable on the surface. A rearranged structure has an adsorption energy of -4.19 eV in r²SCAN+rVV10.", "r²SCAN+rVV10": -3.107, "PBEsol": -4.046, "RPBE": -2.514}, {"member": "Ru", "note": "Its own record lists a doubt, and the adatom is only metastable on the surface. A rearranged structure has an adsorption energy of -4.67 eV in r²SCAN+rVV10.", "r²SCAN+rVV10": -3.998, "PBEsol": -4.658, "RPBE": -3.028}, {"member": "W", "note": "Its own record lists a doubt, and the adatom is only metastable on the surface. A rearranged structure has an adsorption energy of -6.25 eV in r²SCAN+rVV10.", "r²SCAN+rVV10": -4.845, "PBEsol": -5.736, "RPBE": -4.124}, {"member": "Pt", "note": "Its own record lists a doubt.", "r²SCAN+rVV10": -5.11, "PBEsol": -5.255, "RPBE": -4.05}], "agreement": {"margin": 0.02, "all methods": {"on_each_member's_sign": {"agree": 6, "disagree": 0}, "on_each_pair's_order": {"agree": 12, "disagree": 3}}, "PBEsol against r²SCAN+rVV10": {"on_each_member's_sign": {"agree": 6, "disagree": 0}, "on_each_pair's_order": {"agree": 12, "disagree": 3}, "mean_difference": -0.48, "mean_absolute_difference_as_percent_of_the_mean_size": 12.7, "mean_absolute_difference_in_changes_between_members_as_percent_of_their_mean_size": 50.2}, "RPBE against r²SCAN+rVV10": {"on_each_member's_sign": {"agree": 6, "disagree": 0}, "on_each_pair's_order": {"agree": 13, "disagree": 2}, "mean_difference": 0.852, "mean_absolute_difference_as_percent_of_the_mean_size": 21.5, "mean_absolute_difference_in_changes_between_members_as_percent_of_their_mean_size": 20.6}}}]}